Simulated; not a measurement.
{"formula": "TlMnBr2F", "space_group": "P4/mmm", "property": "band gap", "method": {"name": "HSE06, without phonons or spin–orbit coupling, but for the values that name the coupling", "program": "dft", "known_error": "In our tests on 44 magnetic insulators of 3d metals, HSE06 missed the measured gap, mostly an edge of absorption, by 0.7 eV on average, and was usually too wide."}, "notes": ["Whether the gap is direct is judged in the zone of the magnetic cell, which is twice as large as the crystal's primitive cell and folds its bands.", "Excitations within a partly filled d shell can absorb light far below this gap.", "That is with the moments along c, and is only an estimate, since a magnet's band edges may be other states in the two methods.", "The remaining notes are on the crystal's structure and ground state.", "r²SCAN+U+rVV10 can choose the wrong magnetic order, or give one to a crystal that really has none."], "structure": {"cell": {"a": 5.469, "c": 4.019}, "sites": [["Tl", "1a", 0, 0, 0], ["Mn", "1d", 0.5, 0.5, 0.5], ["Br", "2e", 0, 0.5, 0.5], ["F", "1c", 0.5, 0.5, 0]], "relaxed_in": "r²SCAN+U+rVV10 (U = 1.7 eV on Mn)", "starting_structure": "a calculated one from the Alexandria database"}, "values": {"band_gap_eV": 2.8, "gap_type": "direct", "least_direct_gap_eV": 2.8, "band_gap_with_spin_orbit_eV": 2.47, "sizes_of_the_largest_moments_within_atomic_spheres_μB": {"Mn": 4.08}}, "ground_state": {"method": "r²SCAN+U+rVV10", "program": "dft", "energy_above_hull_meV_per_atom": 28, "band_gap_eV": 2.47, "band_gap_with_spin_orbit_eV": 2.14, "magnetic_order": "antiferromagnetic"}, "notes_on_the_results": {"notes": ["The gap with spin–orbit coupling is HSE06's, less the 0.33 eV that the coupling takes from the gap in r²SCAN+U+rVV10 on this structure."]}, "run_times": {"this_property": ["HSE06 single point with band energies (10 atoms, 3×3×3 k-mesh, bands at 5 k-points, spin-polarised): 26 s on 16 vCPUs (Intel Xeon).", "PBEsol+U single point (10 atoms, 16 k-points, spin-polarised): 7 s on 4 vCPUs (Intel Xeon).", "HSE06 single point (10 atoms, 3×3×3 k-mesh, spin-polarised): 20 s on 16 vCPUs (Intel Xeon).", "Together these used 13 vCPU-minutes."]}}